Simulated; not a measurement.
{"formula": "NiF2", "space_group": "P4_2/mnm", "property": "the elastic constants, and the bulk, shear and Young's moduli", "method": {"name": "small strains, starting from the crystal as relaxed in PBE", "program": "our DFT code", "run_in": "PBE", "as_run": ["Our DFT code strained the relaxed crystal, in PBE."], "in_general": "The cell is strained slightly along each independent direction, its atoms are relaxed, and the elastic constants are read from the stresses, in the ground state's own method and magnetic order. The moduli are Hill's means for a dense polycrystal at 0 K. They say how a perfect crystal gives at first, and nothing of when it yields or breaks. Our DFT code, VASP or ABINIT gives the forces and stresses, and our own scripts fit the constants to them. Outside our DFT code they also relax the atoms, and they correct VASP's stress for its cutoff."}, "notes": ["Our DFT code strained the relaxed crystal, in PBE."], "values": {"bulk_modulus_in_GPa": 108, "shear_modulus_in_GPa": 41, "Young's_modulus_in_GPa": 108}, "structure": {"cell": {"a": 4.72, "c": 3.095}, "sites": [["Ni", "2a", 0, 0, 0], ["F", "4f", 0.3033, 0.3033, 0]], "relaxed_in": "PBE", "starting_structure": "a measured one from the Crystallography Open Database"}, "notes_on_the_results": {"notes": ["Elastic constants in GPa (atoms relaxed under strains of about 1%, x along a and y in the plane of a and b): C₁₁ = 131, C₁₂ = 96.5, C₁₃ = 82.7, C₃₃ = 195, C₄₄ = 39.4, C₆₆ = 85.9.", "A polycrystal, by Hill's mean: bulk modulus 108 GPa, shear modulus 40.5 GPa, Young's modulus 108 GPa, Poisson's ratio 0.33."]}, "run_times": {"this_calculation": ["Our DFT code, PBE relaxation in a fixed cell for the elastic constants, 2 runs (6 atoms, 250 k-points, spin-polarised): 20 s (5 steps) and 24 s (4 steps) on 16 vCPUs.", "Our DFT code, PBE relaxation in a fixed cell for the elastic constants, 3 runs (6 atoms, 250 k-points, spin-polarised): from 10 s (1 step) to 32 s (4 steps) on 4 vCPUs (AMD EPYC), summing to 72 s.", "Together these used 17 vCPU-minutes."]}}